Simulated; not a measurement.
{"formula": "YAu2Zn9", "space_group": "I4_1/amd", "property": "electric field gradients and quadrupole couplings", "method": {"name": "r²SCAN", "program": "dft", "known_error": "These runs use's own PAW data, which differ from the ground state's."}, "notes": ["The gradients are for atoms at rest. Vzz is the tensor's principal value of largest size. A coupling is the size of eQVzz/h, for the isotope's tabulated quadrupole moment Q (Stone, IAEA, INDC(NDS)-0833, 2021). A site's number counts its element's sites in the structure's order.", "Spin–orbit coupling is left out, which can move the gradients at and beside Au. In our tests it moved some heavy elements' by next to nothing, and Bi's in Bi₂Se₃ by over half."], "caution": "Some of these results are doubtful; see the notes after them.", "structure": {"origin_choice": 2, "cell": {"a": 10.598, "c": 6.838}, "sites": [["Y", "4a", 0, 0.75, 0.125], ["Au", "8d", 0, 0, 0.5], ["Zn", "4b", 0, 0.25, 0.375], ["Zn", "32i", 0.121, 0.0421, 0.172]], "relaxed_in": "r²SCAN", "starting_structure": "a calculated one from the Alexandria database"}, "values": {"sites": {"Y": {"Vzz_1e21_V_per_m2": null}, "Au": {"Vzz_1e21_V_per_m2": 11.6, "asymmetry": 0.45, "Vzz_axis": "towards a neighbouring Zn", "isotope": "197Au", "quadrupole_coupling_size_MHz": 153, "highest_NQR_line_MHz": 79.2}, "Zn1": {"Vzz_1e21_V_per_m2": 1.06, "asymmetry": 0.0, "isotope": "67Zn", "quadrupole_coupling_size_MHz": 3.12, "highest_NQR_line_MHz": 0.937}, "Zn2": {"Vzz_1e21_V_per_m2": 2.27, "asymmetry": 0.95, "isotope": "67Zn", "quadrupole_coupling_size_MHz": 6.7, "highest_NQR_line_MHz": 1.79}}}, "ground_state": {"method": "r²SCAN", "program": "dft", "energy_above_hull_meV_per_atom": 0, "magnetic_order": "none"}, "notes_on_the_results": {"notes": ["In 10²¹ V/m², Vzz comes out as −0.16 (asymmetry 0.00) at Y. That isn't given as a value, since it changes much with the k-points.", "By Löwdin's projections in the DFT code, Au's d orbitals hold 9.75 electrons, and dxy + dx²−y² − (dxz + dyz)/2 − dz² is −0.02, with z along the axis of Vzz. These counts move charge from anions to cations, so they compare only between sites with like neighbours, and to about 0.03 electron. A positive imbalance makes Vzz more positive, but uneven p orbitals, which aren't counted, often outweigh it.", "The gradient at Au is less sure than the known error says. Those of linear gold(I) were 11 to 38% too small, and those of square-planar gold(III) up to 1.9 mm/s off, most of all where the measured one is near zero.", "At Zn1 and Zn2, a coarser mesh of k-points may change the gradient by up to a quarter, or by 0.04 × 10²¹ V/m² where it is small.", "Where the asymmetry is near 1, Vzz's sign and axis say little."]}, "run_times": {"this_property": ["r²SCAN single point with electric field gradients (24 atoms, 500 k-points): 1.8 min on 4 vCPUs (Intel Xeon).", "r²SCAN single point with electric field gradients on a coarser k-mesh as a check (24 atoms, 256 k-points): 65 s on 4 vCPUs (Intel Xeon).", "r²SCAN single point (24 atoms, 256 k-points): 23 s on 16 vCPUs (AMD EPYC).", "Together these used 17 vCPU-minutes."]}}